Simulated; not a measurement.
{"molecule": "BMe3(NHMe2)", "what": "The cross section and rate for the ionisation of (dimethylamine)trimethylboron by electrons, with its polarisability, in the gas", "formula": "C5H16BN", "ligands": {"Me": "methyl", "NHMe2": "dimethylamine"}, "about": "Each species is calculated as one molecule in vacuum, in its lowest form found. Molecules are chosen to fill series, and some have never been made.", "series": ["The ions of MMe3(NHMe2), in the gas", "The ions of B(NHMe2)X3, in the gas", "The ions of BMe3L (L neutral), in the gas"], "method": {"structure": "The lowest form found of the neutral, a singlet, from starts that the learned potential OrbMol-v2 proposed. It was relaxed in ωB97X-D3(BJ), in PySCF.", "cross_section": "The binary-encounter-Bethe (BEB) model of Kim and Rudd (Phys. Rev. A 50, 3954), a formula with no fitted constant, on the binding and kinetic energies of Hartree–Fock orbitals from PySCF 2.15.1. Those are in def2-TZVP. The level with the largest share (100%) of the orbital that ωB97X-D3(BJ)'s ion lacks is moved to ωB97M-V's vertical ionisation energy, as is any that lies above that, and the others keep Hartree–Fock's energies, which are often too deep. The rates depend strongly on those levels, so they're rougher than the peak. It's the total over all the ions that a collision gives, but leaves out excitation followed by autoionisation. Orbitals of like energies are listed together.", "on_G₀W₀'s_levels": "The same sum, on ωB97X-D3(BJ)'s orbitals in that basis, with their binding energies from PySCF's G₀W₀ (density-fitted, by analytic continuation), and with no level moved. Each estimates a band of the photoelectron spectrum, without spin–orbit coupling, though beyond about 20 eV a real band often breaks up into satellites. Levels that DFT puts deeper than 40 eV only keep DFT's energies, and are marked so. A level's make-up is Löwdin's, in the free atoms' orbitals.", "dipole_and_polarisability": "ωB97M-V without its VV10 term, in PySCF, with all electrons in x2c-TZVPPall and diffuse functions. The polarisability is the electronic part alone, from the dipole in small static fields."}, "checks_against_measurements": ["On 13 measured peak cross sections of main-group molecules (etchants, CO2 and halides of Si, Ga, Ge and Sn), BEB on Hartree–Fock's levels is off by a mean of 1.54 Å² (20.6%), and it misses the limits that were set beforehand (20% in values, 50% in their differences, and 85% of those with the right sign). Its mean signed error is -9.8%, and its largest is 3.71 Å². Its differences between related molecules are 38% off, and 10 of the 11 that are clearly not zero have the right sign. On those 13, BEB on G₀W₀'s levels is off by 22.7%, and misses the limits too. On 7 more (alcohols, oxides of nitrogen and C2H2), which are too few to judge, the two are off by 12.5% and 20.6%, or 16.1% and 19.5% with a rough value for SiMe4.", "The rates, and the cross sections away from the peak, aren't checked.", "On 240 measured photoelectron bands up to 20 eV, of 50 small closed-shell molecules with no metal (matched in order), G₀W₀ is off by a mean of 0.24 eV (1.6%) and at most 1.0 eV, which passes the limit of 3% that was set beforehand. On 58 measured first bands of closed shells, many with heavy atoms, G₀W₀ is off by a mean of 0.15 eV (1.3%) and at most 0.5 eV, which passes the limit of 3% that was set beforehand. Radicals' aren't checked.", "On 16 measured polarisabilities (of hydrides, halides, three metallocenes and OsO4), ωB97M-V is off by a mean of 0.31 Å³ (3.6%), which passes the limit of 6% that was set beforehand, as do its trends. It had no case like this one, so this counts as unchecked."], "vertical_ionisation_energy_eV": {"ωB97M-V": 9.41, "PBE0-D3(BJ)": 9.16, "r²SCAN-D4": 9.01, "B2GP-PLYP-D3(BJ)": 9.37, "CCSD(T)": 9.54}, "Hartree–Fock_orbitals_[binding_eV,kinetic_eV,electrons]": [[10.5, 32.3, 4, "moved to the ionisation energy"], [11.9, 38.9, 2], [12.9, 27.5, 2], [13.2, 26.4, 4], [14.2, 26.1, 6], [14.9, 32.9, 2], [15.3, 28.8, 2], [15.9, 28.1, 4], [17.3, 35.0, 2], [18.6, 31.1, 2], [19.6, 31.7, 2], [23.8, 33.7, 4], [24.6, 36.2, 2], [25.6, 31.8, 2], [26.8, 36.9, 2], [34.5, 47.0, 2], [204.9, 296.7, 2], [304.9, 435.9, 10], [425.2, 601.9, 2]], "BEB_cross_section_Å²": {"10 eV": 0.178, "12 eV": 0.809, "15 eV": 2.44, "20 eV": 6.71, "30 eV": 13.1, "50 eV": 18.4, "70 eV": 19.4, "100 eV": 18.9, "200 eV": 14.9, "500 eV": 8.65, "1000 eV": 5.23}, "its_peak": {"eV": 74, "Å²": 19.5}, "BEB_rate_coefficient_for_Maxwellian_electrons_m³_per_s": {"kT = 2 eV": {"value": 4.6e-16, "with_the_methods'_highest_and_lowest_ionisation_energies": [4.3e-16, 5.6e-16]}, "kT = 3 eV": {"value": 3.7e-15, "with_the_methods'_highest_and_lowest_ionisation_energies": [3.5e-15, 4.2e-15]}, "kT = 5 eV": {"value": 2.4e-14, "with_the_methods'_highest_and_lowest_ionisation_energies": [2.4e-14, 2.6e-14]}, "kT = 10 eV": {"value": 1.3e-13, "with_the_methods'_highest_and_lowest_ionisation_energies": [1.3e-13, 1.4e-13]}}, "on_G₀W₀'s_levels": {"G₀W₀_levels_[binding_eV,kinetic_eV,electrons,make-up]": [[9.7, 32.9, 4, "61% C 2p"], [11.0, 39.8, 2, "36% C 2p, 31% N 2p"], [12.2, 28.3, 2, "56% C 2p, 42% H 1s"], [12.5, 27.1, 4, "58% C 2p, 40% H 1s"], [13.4, 26.7, 6, "54% C 2p, 35% H 1s"], [14.1, 33.1, 2, "54% C 2p, 34% H 1s"], [14.4, 29.1, 2, "50% C 2p, 34% H 1s"], [14.7, 30.4, 2, "54% C 2p, 25% H 1s"], [15.0, 27.3, 2, "60% C 2p, 36% H 1s"], [16.2, 36.2, 2, "45% C 2p, 31% N 2p"], [17.2, 31.1, 2, "41% C 2p, 27% N 2p"], [18.1, 32.6, 2, "38% N 2p, 30% C 2p"], [21.0, 34.4, 4, "48% C 2s, 37% H 1s"], [22.1, 36.5, 2, "36% H 1s, 33% C 2s"], [22.4, 32.9, 2, "43% C 2s, 30% H 1s"], [23.9, 38.1, 2, "47% C 2s, 30% H 1s"], [29.8, 47.8, 2, "47% N 2s"], [184.6, 296.3, 2, "99% B 1s", "DFT's"], [279.0, 435.5, 10, "99% C 1s", "DFT's"], [394.0, 601.4, 2, "100% N 1s", "DFT's"]], "BEB_cross_section_Å²": {"10 eV": 0.0687, "12 eV": 0.73, "15 eV": 2.89, "20 eV": 7.74, "30 eV": 14.8, "50 eV": 20.3, "70 eV": 21.3, "100 eV": 20.5, "200 eV": 16.0, "500 eV": 9.3, "1000 eV": 5.6}, "its_peak": {"eV": 71, "Å²": 21.3}, "BEB_rate_coefficient_for_Maxwellian_electrons_m³_per_s": {"kT = 2 eV": 4.7e-16, "kT = 3 eV": 4e-15, "kT = 5 eV": 2.8e-14, "kT = 10 eV": 1.5e-13}, "agreement": "Its first level, at 9.72 eV, is 3% above ωB97M-V's vertical ionisation energy. Its peak is 9% above that on Hartree–Fock's levels, and its rate at kT = 3 eV is 10% above theirs."}, "in_ωB97M-V": {"dipole_moment_D": 4.6, "mean_polarisability_Å³": 13.5}, "atoms_in_ωB97X-D3(BJ)_Å": "B 0.000 0.000 0.000; C -0.355 1.194 -1.047; H 0.323 1.120 -1.914; H -0.202 2.210 -0.631; H -1.379 1.159 -1.460; C -0.494 -1.461 -0.499; H -1.566 -1.518 -0.761; H -0.280 -2.283 0.208; H 0.054 -1.711 -1.424; C 1.569 0.040 0.430; H 1.863 0.972 0.951; H 2.189 -0.002 -0.482; H 1.900 -0.806 1.059; C -0.584 -0.516 2.555; N -0.856 0.392 1.424; C -2.310 0.552 1.226; H 0.496 -0.564 2.733; H -0.944 -1.519 2.293; H -1.098 -0.172 3.466; H -0.472 1.305 1.659; H -2.492 1.296 0.443; H -2.800 0.865 2.160; H -2.727 -0.411 0.902", "run_times": ["ωB97X-D3(BJ) relaxations of a neutral species, with its vibrations, and its single points in four functionals and with spin–orbit coupling, and its ions at that structure, its Hartree–Fock orbitals and its dipole in small fields, in PySCF (23 atoms): 721 s on 8 vCPUs (Intel Xeon).", "ωB97X-D3(BJ) single points of a neutral and its cation, with the neutral's Hartree–Fock orbitals and G0W0 levels, in PySCF (23 atoms): 96 s on 8 vCPUs (Intel Xeon)."]}